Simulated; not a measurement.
{"formula": "Cu2HgGeS4", "space_group": "Pmn2_1", "property": "phonon spectrum", "method": {"name": "harmonic phonons by finite displacements in r²SCAN", "program": "The DFT code for the forces and phonopy 4.13 for the interpolation, with our own scripts for the force constants and sums", "known_error": "In our tests of r²SCAN on insulators without moments, the highest optical frequency at Γ, without any longitudinal shift, was typically 1.3% from the measured one (91 crystals) and the entropy at 298 K 1.2% (62), with nine in ten within about 6 and 4%, but one soft polar mode was 30% too low."}, "notes": ["The force constants are from frozen waves at 8 distinct wavevectors, on a superlattice that is at least 12 Å across.", "The LO–TO splitting is from Born charges and ε∞ found by perturbation theory with r²SCAN.", "The optical frequencies at Γ are without the shift of the longitudinal modes.", "The sums over the modes are given whether or not the crystal survives to each temperature, and leave out anharmonicity and thermal expansion.", "An instability between the calculated wavevectors could be missed, as could a weak one to a uniform strain.", "The Debye temperature is that of a Debye spectrum with the same mean frequency, and can lie far from the usual one, which rests on the sound waves.", "The dispersion's lines are in the reciprocal axes of the conventional cell, and run from Γ up to the wave that doubles the primitive cell. A point with * is interpolated, which is least sure for the lowest branches, and can make a real mode imaginary. At ζ = 0 the longitudinal modes have their shift for that direction.", "Wavevectors q are in the reciprocal axes of the conventional cell.", "The values leave out spin–orbit coupling.", "The remaining notes are on the crystal's structure and ground state.", "r²SCAN puts Cu's and Ag's filled d levels too high, so such a compound's gap is typically 0.6 to 1.1 eV too narrow, and can close."], "values": {"has_imaginary_modes": false, "highest_frequency_cm-1": 392, "optical_frequencies_at_gamma_cm-1": [33, 40, 43, 48, 56, 60, 61, 77, 81, 82, 94, 98, 107, 108, 125, 136, 136, 142, 151, 157, 165, 226, 232, 234, 240, 244, 251, 251, 252, 270, 271, 273, 275, 287, 288, 288, 292, 331, 332, 359, 359, 359, 360, 369, 386], "highest_longitudinal_frequency_at_gamma_cm-1": 392, "frequencies_at_zone_boundary_cm-1": {"q = (0, 1/2, 0)": [30, 33, 37, 39, 44, 50, 55, 57, 63, 64, 79, 87, 92, 95, 102, 103, 104, 116, 141, 144, 146, 148, 159, 161, 221, 235, 236, 240, 249, 250, 253, 256, 264, 267, 268, 277, 280, 286, 290, 298, 332, 334, 358, 360, 361, 362, 377, 390], "q = (0, 0, 1/2)": [33, 33, 36, 36, 47, 47, 55, 55, 68, 68, 74, 74, 95, 95, 97, 97, 119, 119, 146, 146, 151, 151, 157, 157, 236, 236, 237, 237, 244, 244, 260, 260, 268, 268, 273, 273, 282, 282, 294, 294, 332, 332, 360, 360, 365, 365, 378, 378], "q = (0, 1/2, 1/2)": [35, 35, 42, 42, 46, 46, 62, 62, 73, 73, 83, 83, 89, 89, 94, 94, 128, 128, 148, 148, 153, 153, 158, 158, 230, 230, 240, 240, 250, 250, 260, 260, 262, 262, 267, 267, 278, 278, 300, 300, 333, 333, 360, 360, 366, 366, 378, 378], "q = (1/2, 0, 0)": [37, 37, 38, 38, 47, 47, 61, 61, 72, 72, 87, 87, 92, 92, 96, 96, 108, 108, 142, 142, 147, 147, 160, 160, 228, 228, 244, 244, 249, 249, 258, 258, 271, 271, 278, 278, 282, 282, 290, 290, 330, 330, 358, 358, 363, 363, 385, 385], "q = (1/2, 1/2, 0)": [39, 39, 44, 44, 47, 47, 65, 65, 71, 71, 83, 83, 98, 98, 101, 101, 113, 113, 142, 142, 148, 148, 160, 160, 226, 226, 239, 239, 253, 253, 260, 260, 267, 267, 276, 276, 281, 281, 288, 288, 330, 330, 358, 358, 368, 368, 381, 381], "q = (1/2, 0, 1/2)": [39, 39, 44, 44, 45, 45, 68, 68, 73, 73, 83, 83, 93, 93, 99, 99, 118, 118, 147, 147, 153, 153, 158, 158, 226, 226, 244, 244, 251, 251, 263, 263, 270, 270, 275, 275, 282, 282, 283, 283, 331, 331, 362, 362, 363, 363, 379, 379], "q = (1/2, 1/2, 1/2)": [40, 40, 45, 45, 46, 46, 70, 70, 77, 77, 86, 86, 89, 89, 95, 95, 128, 128, 150, 150, 155, 155, 157, 157, 230, 230, 239, 239, 259, 259, 263, 263, 265, 265, 268, 268, 283, 283, 286, 286, 328, 328, 364, 364, 369, 369, 375, 375]}, "dispersion_cm-1": {"(ζ, 0, 0)": {"ζ = 0": [0, 0, 0, 33, 40, 48, 48, 56, 60, 61, 77, 81, 82, 94, 98, 107, 108, 125, 136, 140, 141, 151, 157, 165, 226, 232, 234, 244, 251, 251, 251, 256, 270, 271, 275, 275, 287, 288, 290, 292, 331, 331, 359, 359, 360, 369, 377, 386], "ζ = 1/4*": [21, 22, 40, 41, 41, 48, 58, 59, 62, 72, 73, 78, 86, 94, 100, 104, 108, 117, 139, 141, 143, 150, 157, 163, 226, 231, 239, 246, 247, 251, 252, 258, 269, 272, 277, 278, 283, 286, 291, 291, 330, 331, 359, 359, 362, 366, 381, 385], "ζ = 1/2": [37, 37, 38, 38, 47, 47, 61, 61, 72, 72, 87, 87, 92, 92, 96, 96, 108, 108, 142, 142, 147, 147, 160, 160, 228, 228, 244, 244, 249, 249, 258, 258, 271, 271, 278, 278, 282, 282, 290, 290, 330, 330, 358, 358, 363, 363, 385, 385]}, "(0, ζ, 0)": {"ζ = 0": [0, 0, 0, 33, 40, 43, 48, 56, 61, 61, 77, 81, 82, 94, 98, 107, 108, 125, 136, 136, 144, 151, 157, 165, 226, 232, 234, 240, 246, 251, 252, 260, 271, 273, 273, 275, 287, 288, 289, 292, 331, 333, 359, 359, 360, 361, 369, 392], "ζ = 1/4*": [22, 24, 33, 41, 44, 47, 49, 57, 62, 71, 72, 80, 87, 93, 96, 104, 106, 124, 137, 142, 144, 150, 157, 163, 226, 230, 236, 242, 243, 253, 253, 258, 267, 269, 270, 277, 284, 287, 289, 295, 332, 333, 359, 360, 361, 361, 373, 391], "ζ = 1/2": [30, 33, 37, 39, 44, 50, 55, 57, 63, 64, 79, 87, 92, 95, 102, 103, 104, 116, 141, 144, 146, 148, 159, 161, 221, 235, 236, 240, 249, 250, 253, 256, 264, 267, 268, 277, 280, 286, 290, 298, 332, 334, 358, 360, 361, 362, 377, 390]}, "(0, 0, ζ)": {"ζ = 0": [0, 0, 0, 33, 40, 43, 48, 56, 60, 63, 77, 81, 82, 94, 98, 107, 108, 125, 136, 136, 141, 151, 158, 165, 228, 232, 234, 240, 244, 251, 252, 267, 270, 272, 273, 275, 288, 288, 288, 292, 331, 331, 359, 359, 360, 363, 378, 386], "ζ = 1/4*": [24, 25, 34, 39, 46, 47, 50, 58, 61, 72, 74, 77, 82, 94, 95, 102, 105, 127, 141, 142, 146, 151, 158, 162, 230, 233, 237, 240, 242, 250, 254, 264, 269, 271, 272, 273, 286, 288, 292, 293, 327, 334, 359, 360, 362, 366, 376, 384], "ζ = 1/2": [33, 33, 36, 36, 47, 47, 55, 55, 68, 68, 74, 74, 95, 95, 97, 97, 119, 119, 146, 146, 151, 151, 157, 157, 236, 236, 237, 237, 244, 244, 260, 260, 268, 268, 273, 273, 282, 282, 294, 294, 332, 332, 360, 360, 365, 365, 378, 378]}}, "density_of_states": {"bin_width_cm-1": 20, "percent_of_modes": [0, 6, 8, 9, 9, 4, 2, 11, 1, 0, 0, 6, 9, 11, 7, 0, 4, 1, 9, 2]}, "mean_frequency_cm-1": 193, "mean_frequency_by_element_cm-1": {"Cu": 114, "Hg": 57, "Ge": 201, "S": 264}, "debye_temperature_of_the_mean_frequency_K": 369, "widest_gap_cm-1": 56, "branch_groups": [{"branches": 18, "range_cm-1": [0, 128], "kinetic_energy_percent": {"Cu": 48, "Hg": 31, "S": 13}}, {"branches": 6, "range_cm-1": [135, 165], "kinetic_energy_percent": {"Ge": 39, "Cu": 38, "S": 19}}, {"branches": 16, "range_cm-1": [221, 301], "kinetic_energy_percent": {"S": 89}}, {"branches": 2, "range_cm-1": [327, 335], "kinetic_energy_percent": {"S": 98}}, {"branches": 6, "range_cm-1": [358, 392], "kinetic_energy_percent": {"S": 72, "Ge": 28}}], "zero_point_energy_meV_per_atom": 35.8, "vibrational_free_energy_meV_per_atom": {"50 K": 35, "100 K": 30, "200 K": 10, "298 K": -20, "600 K": -153, "1000 K": -390}, "vibrational_entropy_J_per_K_mol_atoms": {"50 K": 5.3, "100 K": 12.7, "200 K": 24.9, "298 K": 33.6, "600 K": 50.2, "1000 K": 62.8}, "isochoric_heat_capacity_J_per_K_mol_atoms": {"50 K": 7.7, "100 K": 14.2, "200 K": 20.6, "298 K": 22.8, "600 K": 24.4, "1000 K": 24.7}, "isochoric_specific_heat_at_298_K_J_per_g_K": 0.345, "mean_on_site_force_constant_N_per_m": {"Cu": 61, "Hg": 66, "Ge": 227, "S": 144}, "rms_displacement_along_one_axis_at_298_K_Å": {"Cu": 0.127, "Hg": 0.141, "Ge": 0.089, "S": 0.099}, "rms_displacement_along_one_axis_at_0_K_Å": {"Cu": 0.053, "Hg": 0.044, "Ge": 0.041, "S": 0.05}, "rms_displacement_by_axis_at_298_K_Å": {"Cu": {"a": 0.128, "b": 0.13, "c": 0.123}, "Hg": {"a": 0.148, "b": 0.145, "c": 0.13}, "Ge": {"a": 0.091, "b": 0.09, "c": 0.088}, "S": {"a": 0.1, "b": 0.101, "c": 0.096}}}, "structure": {"cell": {"a": 7.704, "b": 6.544, "c": 6.316}, "sites": [["Cu", "4b", 0.2495, 0.1698, 0], ["Hg", "2a", 0, 0.3448, 0.4947], ["Ge", "2a", 0, 0.6776, 0.0033], ["S", "2a", 0, 0.3432, 0.091], ["S", "2a", 0, 0.7088, 0.6479], ["S", "4b", 0.2297, 0.8446, 0.1382]], "relaxed_in": "r²SCAN", "starting_structure": "a calculated one from the Materials Project"}, "ground_state": {"method": "r²SCAN", "program": "dft", "energy_above_hull_meV_per_atom": 1, "magnetic_order": "none"}, "notes_on_the_results": {"notes": ["The zone's boundary is listed only where a wave doubles the cell. The softest mode there has 78% of its kinetic energy on Hg, and moves the atoms mostly along a. Hg moves furthest."]}, "run_times": {"this_property": ["r²SCAN single point (16 atoms, 192 k-points): 84 s on 4 vCPUs (AMD EPYC).", "r²SCAN single point, 118 runs: from 26 s (16 atoms, 192 k-points) to 1.9 min (32 atoms, 96 k-points) on 16 vCPUs (AMD EPYC), summing to 2.0 h.", "r²SCAN DFPT permittivity and Born charges with their ground state (16 atoms, 120 k-points, further k-points of its own for the field's response): 2.3 min on 16 vCPUs (AMD EPYC).", "phonopy, phonon spectrum and thermal properties from given force constants (16 atoms): 3 s on 4 vCPUs (AMD EPYC).", "phonopy, phonon density of states from given force constants (16 atoms): 2 s on 4 vCPUs (AMD EPYC).", "phonopy, phonon dispersion from given force constants (16 atoms): 2 s on 4 vCPUs (AMD EPYC).", "Together these used 33 vCPU-hours."]}}